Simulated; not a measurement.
{"step": "Al(C2H5)* + H* → Al* + C2H6*", "face": "θ-CuAl₂(101)", "about": "Part of a network of reactions for the thermal atomic layer deposition of CuAl2 on itself. The slab was cut from the crystal at rev-vdW-DF2's lattice (a = 6.044, c = 4.870 Å), and is 6.3 Å thick, with its lowest 42% of atoms held and Al and Cu outermost. In rev-vdW-DF2 its surface energy is 20% above that of the lowest face that was tried, (001), at chemical potentials midway between those of the film's equilibria with its two neighbouring solids. In rev-vdW-DF2's tests of this slab with Cl, CO and an adatom, a finer k-mesh than the energies' moved an energy of adsorption by up to 0.03 eV (2.5%), a wider cell (where the site was the same) by 0.01 eV (1.1%), and more held layers by 0.11 eV (10.4%), where the percentages are of those energies' mean size. By rev-vdW-DF2's static energies this ending would take up more Al even at the film's Al-poor limit, so a lone fragment here binds to a face that would probably be partly covered. The film is taken to be this form of the crystal, though it may grow in another, or be amorphous.", "method": "Plane-wave PAW DFT in our DFT code. rev-vdW-DF2 made the structures and vibrations, from starts that learned potentials proposed, and r²SCAN+rVV10, optB88-vdW and RPBE are single points on those structures. optB88-vdW is close kin to rev-vdW-DF2, so their agreement shows little, and RPBE has no dispersion, so it binds large fragments too weakly. A star marks what is adsorbed. Each fragment is alone in its cell on a clean face, where a film that grows is crowded and rough. Energies are electronic, with no zero-point energy unless they say so. The slab is Al48Cu24, with its lowest 30 atoms held, in a cell of 1.41 nm² by 25 Å, with a dipole correction. Its k-mesh is 2×2 shifted for structures and 3×3 shifted for energies, which are extrapolated from a Gaussian smearing of 0.2 eV. Each energy had a search for lower electronic states. rev-vdW-DF2's also tested for a magnet, and the other methods have spin only where it found one. Wavenumbers are with the slab held still, so by the reduced mass the stretch of a bond to one of its atoms is too low, by up to about half where that atom is much the lighter. Reactants and products are each at their lowest found, and apart, from runs that aren't among those timed here. Atoms count as bonded within 1.22 times the sum of their covalent radii plus 0.1 Å, and hollows of different stacking aren't told apart.", "search": "The learned potential PET-MAD began 18 scans and 40 guesses with the bonds half made, and refined the lowest, which it also tried at 24 other places. Another learned potential climbed from 32 copies of the lowest tops. DFT tried 4 of the lowest paths, and a lower one may exist. Moves between sites and conformers are taken to be faster than the step. One calculator jumped between all these structures, which is the likely cause of any warning on its trajectory's energy.", "known_errors": ["Against 15 barriers of small molecules on Ru, Rh, Ir and NiAl, derived from measurements (three are those of functionals that match molecular beams, one of them RPBE), the mean absolute error was 0.41 eV (46% of the mean size) in rev-vdW-DF2, 0.50 (55%) in r²SCAN+rVV10, 0.35 (39%) in optB88-vdW and 0.16 (18%) in RPBE. On average rev-vdW-DF2 put the 7 from the gas 0.56 eV (77%) too low, the 5 splittings on the surface 0.29 eV (31%) too low and the 3 recombinations 0.28 eV (22%) too high. In rev-vdW-DF2, 29 differences between them of over 0.2 eV (0.87 on average) were 58% off, and 86% had the right sign. So rev-vdW-DF2 missed our pass mark (0.2 eV and 25%, with differences under 50% off and 85% right in sign). RPBE met it. Trends between faces are barely tested. No measured case had a halogen, a precursor or a large ligand, or was on Mo or a silicide.", "In all 26 whole reactions that were checked against tabulated enthalpies (of metal halides, carbonyls and RuO₄), all four methods put the way from the gaseous precursor to the film too far uphill, by a mean 1.6 to 1.9 eV a molecule (47% to 57% of the mean size). Their spread doesn't show this error, and how it's shared among the steps is unknown.", "A random 162 steps were searched again on PET-MAD alone, about three times as hard and from another seed. In rev-vdW-DF2 its top was over 0.1 eV lower (about 14% of a typical barrier) in 24, and that much higher in 11. Only 10 of the lower ones were converged saddles that lead to the products, and those were at most 0.5 eV lower.", "As a test of the program alone, VASP made r²SCAN+rVV10 single points on the same structures for 1099 steps of smaller fragments without spin. Its barriers differed from our DFT code's by a mean 0.004 eV (0.6% of their mean size), and by at most 0.03."], "outcome": "The top is a saddle that was converged on DFT's forces, with a negative curvature along its mode. DFT relaxations from its two sides gave the structures before and after it. Those could stop at 0.05 eV/Å, so either may be a shelf and no true minimum.", "top_above_the_reactants_eV": {"rev-vdW-DF2": 1.49, "r²SCAN+rVV10": 1.61, "optB88-vdW": 1.55, "RPBE": 1.56, "range": "0.12 eV, 8% of their mean size (0.12 eV without RPBE)"}, "reaction_energy_eV": {"rev-vdW-DF2": -0.12, "r²SCAN+rVV10": 0.05, "optB88-vdW": -0.13, "RPBE": -0.19, "range": "0.24 eV, 196% of their mean size (0.18 eV without RPBE)", "signs": "differ"}, "rates": {"about": "By transition-state theory, at kT/h over the highest in free energy of the top and the two sides, with no tunnelling, diffusion or count of equivalent paths. Where two fragments meet, a constant is per site, and is to be multiplied by both coverages. The adsorbate's atoms vibrate harmonically on a rigid slab, with imaginary modes and those under 50 cm⁻¹ raised to that, which understates the entropy of what is loosely bound.", "°C": [200, 300, 400], "forward": {"rev-vdW-DF2_zero_point_change_to_the_top_eV": -0.04, "rev-vdW-DF2_prefactor_over_the_top_at_300_°C_per_s": "4.3e+12", "log10_rate_constant_per_s": {"rev-vdW-DF2": [-2.9, -0.2, 1.8], "r²SCAN+rVV10": [-4.2, -1.2, 0.9], "optB88-vdW": [-3.5, -0.7, 1.3], "RPBE": [-3.6, -0.7, 1.3], "range": [1.3, 1.0, 0.9], "range_without_RPBE": [1.3, 1.0, 0.9]}}, "backward": {"rev-vdW-DF2_zero_point_change_to_the_top_eV": -0.16, "rev-vdW-DF2_prefactor_over_the_top_at_300_°C_per_s": "1.6e+11", "log10_rate_constant_per_s": {"rev-vdW-DF2": [-4.2, -1.5, 0.4], "r²SCAN+rVV10": [-3.8, -1.1, 0.7], "optB88-vdW": [-5.0, -2.2, -0.2], "RPBE": [-5.7, -2.7, -0.7], "range": [1.9, 1.6, 1.4], "range_without_RPBE": [1.2, 1.1, 0.9]}}}, "in_rev-vdW-DF2": {"apart": {"Al(C2H5)*": "Al to 5 Al and 1 Cu", "H*": "H to 1 Al and 1 Cu", "Al*": "Al to 5 Al and 1 Cu", "C2H6*": "no bond to the slab"}, "along_the_path": {"before": {"eV_against_the_top_on_the_structures_mesh": -1.27, "parting_Al1–C2_Å": 1.99, "forming_C2–H9_Å": 2.85, "bonded": "Al to 4 Al and 1 Cu; H to 1 Al"}, "top": {"eV_against_the_top_on_the_structures_mesh": 0.0, "parting_Al1–C2_Å": 2.18, "forming_C2–H9_Å": 1.55, "bonded": "Al to 5 Al and 1 Cu; H to 1 Al"}, "after": {"eV_against_the_top_on_the_structures_mesh": -1.64, "parting_Al1–C2_Å": 4.23, "forming_C2–H9_Å": 1.1, "bonded": "Al to 5 Al and 1 Cu"}}, "at_the_top": {"bonds_to_the_slab_Å": {"Al1–Cu(s)": [2.44], "Al1–Al(s)": [2.7, 2.73, 2.78, 2.91, 3.01], "H9–Al(s)": [2.01]}, "own_bonds_Å": {"Al1–C2": 2.18, "C2–H3": 1.11, "C2–H4": 1.1, "C2–C5": 1.52, "C5–H6": 1.1, "C5–H7": 1.1, "C5–H8": 1.1, "Al1–H9": 1.76}, "bader_charge_e": 0.12, "bader_charges_e": {"Al1": 0.92, "C2": -0.43, "H3": 0.03, "H4": 0.04, "C5": 0.02, "H6": 0.01, "H7": 0.0, "H8": 0.01, "H9": -0.47}, "work_function_eV": {"clean": 4.6, "with_it": 4.11}, "d_band_centre_of_the_bonded_atoms_when_clean_eV": -3.3, "largest_move_of_a_slab_atom_Å": 0.33, "wavenumbers_cm-1": "1308i 46 51 128 137 170 189 213 247 408 660 686 871 954 1006 1092 1178 1333 1366 1433 1439 1451 2888 2917 2972 2974 3002", "structure_Å": "Al1 0.00 0.00 0.74; C2 -0.60 -0.40 2.80; H3 0.41 -0.06 3.08; H4 -0.71 -1.41 3.22; C5 -1.71 0.55 3.22; H6 -2.67 0.28 2.75; H7 -1.49 1.59 2.94; H8 -1.86 0.53 4.31; H9 -1.12 -1.11 1.52; Al(s) 0.24 0.08 -1.99; Al(s) 1.26 -2.33 -0.71; Al(s) -1.75 1.61 -0.69; Cu(s) 2.24 0.01 -0.23; Al(s) -2.14 -1.80 -0.07; Al(s) 1.10 2.35 -0.02"}}, "run_times": ["a search for a fragment's poses with the learned potential PET-MAD (80 atoms): 370 s on 16 vCPUs (AMD EPYC).", "a search for a step's saddles with the learned potential PET-MAD (81 atoms): 1,889 s on 16 vCPUs (AMD EPYC).", "rev-vdW-DF2 search for a saddle and its ends in our DFT code, with the learned potential PET-MAD choosing the steps, 2 runs (81 atoms): 394 to 1,088 s each on 16 vCPUs (AMD EPYC).", "rev-vdW-DF2 relaxation of a slab in our DFT code (72 atoms): 53 s on 16 vCPUs (Intel Xeon).", "rev-vdW-DF2 single point on a slab in our DFT code, with a search for lower electronic states, 3 runs (72 to 81 atoms): 18 to 295 s each on 16 vCPUs (AMD EPYC, Intel Xeon).", "r²SCAN+rVV10 single point on a slab in our DFT code, with a search for lower electronic states, 2 runs (72 to 81 atoms): 244 to 322 s each on 16 vCPUs (AMD EPYC, Intel Xeon).", "optB88-vdW single point on a slab in our DFT code, with a search for lower electronic states, 2 runs (72 to 81 atoms): 32 to 81 s each on 16 vCPUs (Intel Xeon).", "RPBE single point on a slab in our DFT code, with a search for lower electronic states, 2 runs (72 to 81 atoms): 27 to 44 s each on 16 vCPUs (AMD EPYC).", "searches for saddles and their ends with a learned potential, and not DFT (81 atoms): 23 s on one shared H100.", "rev-vdW-DF2 force constants of an adsorbate by finite differences in our DFT code, 2 runs (81 atoms): 545 to 1,066 s each on 16 vCPUs (Intel Xeon)."]}